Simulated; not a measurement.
{"formula": "Sr2CuF6", "space_group": "Cmce", "property": "phonon spectrum", "method": {"name": "harmonic phonons by finite displacements in r²SCAN", "program": "The DFT code for the forces and phonopy 4.13 for the interpolation, with our own scripts for the force constants and sums", "known_error": "In our tests of r²SCAN on magnetic insulators, mostly with a U, the highest optical frequency at Γ, without any longitudinal shift, was typically 1% from the measured one and at worst 35% (17 crystals), and the entropy, which lacks the spins' part, up to 22% too low (4)."}, "notes": ["The force constants are from frozen waves at 6 distinct wavevectors, on a superlattice that is at least 11 Å across.", "The LO–TO splitting is from Born charges and ε∞ found by perturbation theory with PBEsol+U, on the crystal as relaxed in PBEsol+U, with a U of 7 eV on Cu, so the longitudinal modes and the highest frequency are less sure than the rest.", "The optical frequencies at Γ are without the shift of the longitudinal modes.", "The sums over the modes are given whether or not the crystal survives to each temperature, and leave out anharmonicity, thermal expansion and the spins' part.", "An instability between the calculated wavevectors could be missed, as could a weak one to a uniform strain.", "The Debye temperature is that of a Debye spectrum with the same mean frequency, and can lie far from the usual one, which rests on the sound waves.", "The dispersion's lines are in the reciprocal axes of the conventional cell, and run from Γ up to the wave that doubles the primitive cell. A point with * is interpolated, which is least sure for the lowest branches, and can make a real mode imaginary. At ζ = 0 the longitudinal modes have their shift for that direction.", "Wavevectors q are in the reciprocal axes of the conventional cell.", "The remaining notes are on the crystal's structure and ground state.", "r²SCAN can choose the wrong magnetic order, or give one to a crystal that really has none."], "caution": "The crystal's structure or ground state is in some doubt; see the notes after the results.", "values": {"has_imaginary_modes": false, "highest_frequency_cm-1": 555, "optical_frequencies_at_gamma_cm-1": [42, 51, 87, 90, 111, 112, 113, 118, 119, 122, 124, 149, 150, 169, 182, 184, 184, 188, 192, 198, 202, 208, 209, 226, 230, 231, 231, 240, 243, 245, 250, 252, 253, 266, 270, 271, 281, 283, 302, 307, 311, 343, 347, 365, 368, 481, 488, 488, 494, 496, 515], "highest_longitudinal_frequency_at_gamma_cm-1": 554, "frequencies_at_zone_boundary_cm-1": {"q = (1, 0, 0)": [36, 41, 59, 60, 65, 68, 90, 94, 101, 107, 110, 120, 124, 140, 140, 149, 149, 183, 186, 187, 190, 197, 202, 207, 212, 222, 231, 232, 232, 234, 237, 244, 247, 250, 252, 260, 261, 266, 268, 281, 281, 303, 309, 345, 346, 365, 368, 385, 482, 488, 488, 493, 496, 555], "q = (1/2, 1/2, 1/2)": [47, 47, 74, 74, 87, 87, 87, 87, 101, 101, 110, 110, 127, 127, 129, 129, 181, 181, 190, 190, 226, 226, 234, 234, 234, 234, 237, 237, 239, 239, 242, 242, 254, 254, 255, 255, 272, 272, 272, 272, 289, 289, 303, 303, 317, 317, 390, 390, 484, 484, 492, 492, 501, 501], "q = (0, 0, 1/2)": [54, 54, 74, 74, 84, 84, 95, 95, 111, 111, 124, 124, 137, 137, 149, 149, 160, 160, 163, 163, 210, 210, 212, 212, 226, 226, 232, 232, 236, 236, 240, 240, 244, 244, 254, 254, 266, 266, 285, 285, 287, 287, 320, 320, 348, 348, 380, 380, 487, 487, 490, 490, 509, 509], "q = (1/2, 1/2, 0)": [60, 60, 76, 76, 82, 82, 92, 92, 110, 110, 116, 116, 138, 138, 155, 155, 158, 158, 167, 167, 203, 203, 213, 213, 224, 224, 234, 234, 236, 236, 239, 239, 251, 251, 257, 257, 265, 265, 283, 283, 292, 292, 321, 321, 339, 339, 382, 382, 486, 486, 493, 493, 507, 507], "q = (1, 0, 1/2)": [63, 63, 77, 77, 87, 87, 90, 90, 102, 102, 112, 112, 146, 146, 150, 150, 164, 164, 168, 168, 201, 201, 219, 219, 224, 224, 230, 230, 234, 234, 238, 238, 249, 249, 255, 255, 262, 262, 287, 287, 298, 298, 321, 321, 333, 333, 382, 382, 485, 485, 495, 495, 505, 505]}, "dispersion_cm-1": {"(ζ, 0, 0)": {"ζ = 0": [0, 0, 0, 42, 51, 87, 90, 111, 112, 113, 118, 119, 122, 124, 149, 150, 182, 182, 184, 188, 192, 197, 198, 203, 209, 215, 226, 230, 231, 231, 240, 243, 245, 250, 252, 253, 266, 270, 271, 281, 283, 302, 307, 343, 347, 365, 368, 382, 481, 488, 488, 494, 496, 554], "ζ = 1/2*": [26, 26, 49, 49, 56, 84, 84, 95, 96, 108, 118, 126, 133, 134, 149, 149, 153, 183, 187, 187, 189, 197, 202, 208, 211, 222, 224, 231, 232, 234, 237, 245, 246, 248, 252, 257, 266, 267, 269, 281, 282, 303, 308, 344, 347, 367, 367, 383, 481, 488, 488, 493, 496, 554], "ζ = 1": [36, 41, 59, 60, 65, 68, 90, 94, 101, 107, 110, 120, 124, 140, 140, 149, 149, 183, 186, 187, 190, 197, 202, 207, 212, 222, 231, 232, 232, 234, 237, 244, 247, 250, 252, 260, 261, 266, 268, 281, 281, 303, 309, 345, 346, 365, 368, 385, 482, 488, 488, 493, 496, 555]}, "(0, ζ, 0)": {"ζ = 0": [0, 0, 0, 42, 51, 87, 99, 111, 112, 113, 118, 121, 122, 124, 149, 150, 169, 182, 183, 184, 188, 192, 198, 202, 208, 209, 230, 231, 231, 240, 243, 244, 245, 250, 253, 266, 268, 270, 271, 283, 302, 307, 311, 343, 347, 352, 365, 368, 481, 488, 494, 496, 515, 518], "ζ = 1/2*": [52, 69, 73, 77, 78, 89, 91, 95, 103, 111, 112, 126, 131, 141, 152, 155, 158, 161, 166, 169, 199, 206, 213, 214, 222, 225, 232, 233, 238, 238, 239, 239, 251, 252, 254, 258, 263, 266, 282, 284, 286, 302, 316, 322, 334, 345, 381, 383, 485, 487, 490, 495, 506, 508], "ζ = 1": [36, 41, 59, 60, 65, 68, 90, 94, 101, 107, 110, 120, 124, 140, 140, 149, 149, 183, 186, 187, 190, 197, 202, 207, 212, 222, 231, 232, 232, 234, 237, 244, 247, 250, 252, 260, 261, 266, 268, 281, 281, 303, 309, 345, 346, 365, 368, 385, 482, 488, 488, 493, 496, 555]}, "(0, 0, ζ)": {"ζ = 0": [0, 0, 0, 42, 51, 90, 94, 111, 112, 113, 119, 120, 122, 124, 150, 150, 169, 182, 183, 184, 188, 192, 198, 202, 208, 226, 230, 231, 231, 232, 240, 243, 245, 250, 252, 253, 266, 270, 281, 281, 302, 307, 311, 343, 347, 355, 365, 368, 481, 488, 494, 496, 515, 518], "ζ = 1/4*": [38, 40, 51, 63, 68, 89, 92, 106, 110, 110, 118, 119, 126, 133, 140, 155, 165, 176, 177, 177, 195, 200, 207, 213, 218, 222, 224, 230, 231, 235, 239, 242, 245, 248, 255, 261, 263, 264, 282, 287, 297, 299, 309, 334, 347, 352, 372, 376, 482, 486, 492, 499, 506, 516], "ζ = 1/2": [54, 54, 74, 74, 84, 84, 95, 95, 111, 111, 124, 124, 137, 137, 149, 149, 160, 160, 163, 163, 210, 210, 212, 212, 226, 226, 232, 232, 236, 236, 240, 240, 244, 244, 254, 254, 266, 266, 285, 285, 287, 287, 320, 320, 348, 348, 380, 380, 487, 487, 490, 490, 509, 509]}}, "density_of_states": {"bin_width_cm-1": 40, "percent_of_modes": [0, 8, 13, 9, 8, 19, 15, 9, 5, 4, 0, 0, 11, 0]}, "mean_frequency_cm-1": 236, "mean_frequency_by_element_cm-1": {"Sr": 149, "Cu": 217, "F": 268}, "debye_temperature_of_the_mean_frequency_K": 452, "widest_gap_cm-1": 91, "branch_groups": [{"branches": 48, "range_cm-1": [0, 390], "kinetic_energy_percent": {"F": 65, "Sr": 25}}, {"branches": 6, "range_cm-1": [481, 555], "kinetic_energy_percent": {"F": 79, "Cu": 20}}], "zero_point_energy_meV_per_atom": 43.8, "vibrational_free_energy_meV_per_atom": {"50 K": 43, "100 K": 41, "200 K": 27, "298 K": 3, "600 K": -111, "1000 K": -319}, "vibrational_entropy_J_per_K_mol_atoms": {"50 K": 2.4, "100 K": 8.0, "200 K": 19.0, "298 K": 27.3, "600 K": 43.6, "1000 K": 56.0}, "isochoric_heat_capacity_J_per_K_mol_atoms": {"50 K": 4.8, "100 K": 11.9, "200 K": 19.3, "298 K": 22.0, "600 K": 24.1, "1000 K": 24.6}, "isochoric_specific_heat_at_298_K_J_per_g_K": 0.561, "mean_on_site_force_constant_N_per_m": {"Sr": 136, "Cu": 268, "F": 96}, "rms_displacement_along_one_axis_at_298_K_Å": {"Sr": 0.087, "Cu": 0.095, "F": 0.131}, "rms_displacement_along_one_axis_at_0_K_Å": {"Sr": 0.04, "Cu": 0.044, "F": 0.068}, "rms_displacement_by_axis_at_298_K_Å": {"Sr": {"a": 0.09, "b": 0.085, "c": 0.085}, "Cu": {"a": 0.081, "b": 0.102, "c": 0.102}, "F": {"a": 0.137, "b": 0.128, "c": 0.129}}}, "structure": {"cell": {"a": 16.4, "b": 5.72, "c": 5.717}, "sites": [["Sr", "8d", 0.3384, 0, 0], ["Cu", "4a", 0, 0, 0], ["F", "8e", 0.25, 0.2567, 0.25], ["F", "16g", 0.0805, 0.1666, 0.167]], "relaxed_in": "r²SCAN", "starting_structure": "a measured one from the Crystallography Open Database"}, "ground_state": {"method": "r²SCAN", "program": "dft", "energy_above_hull_meV_per_atom": 2, "magnetic_order": "ferromagnetic", "kind_of_order_is_decided_in_this_method": false}, "notes_on_the_results": {"notes": ["The zone's boundary is listed only where a wave doubles the cell. The softest mode there has 64% of its kinetic energy on F and 36% on Sr. F moves furthest.", "The forces are those of its calculated ferromagnetic order at 0 K.", "The remaining notes are on the crystal's structure and ground state.", "Learned potentials relaxed some other structures of this formula and put them higher, and DFT didn't calculate them, so one may still be lower.", "The magnetic order is undecided, since the lowest states are too close to rank with confidence.", "Without a U, the gap in r²SCAN of a compound with moments on an open d shell can be several times too narrow."]}, "run_times": {"this_property": ["r²SCAN single point, 71 runs (spin-polarised): from 14 s (18 atoms, 96 k-points) to 78 s (36 atoms, 48 k-points) on 16 vCPUs (AMD EPYC), summing to 61 min.", "PBEsol+U single point, 5 runs (18 atoms, spin-polarised): from 9 s (24 k-points, light settings) to 27 s (160 k-points) on 4 vCPUs (AMD EPYC), summing to 71 s.", "PBEsol+U search for the lowest filling of the orbitals, 2 runs (18 atoms, 15 k-points, spin-polarised, light settings): 7 to 44 s each on 4 vCPUs (AMD EPYC).", "PBEsol+U relaxation (18 atoms, 36 k-points, spin-polarised, 5 steps): 7 s on 16 vCPUs (AMD EPYC).", "PBEsol+U single point with band energies, 2 runs (18 atoms, 160 k-points, spin-polarised): 18 s (bands at 24 k-points) and 20 s (bands at 64 k-points) on 16 vCPUs.", "PBEsol+U DFPT permittivity and Born charges with their ground state (18 atoms, 36 k-points, spin-polarised): 2.1 min on 16 vCPUs (AMD EPYC).", "phonopy, phonon spectrum and thermal properties from given force constants (18 atoms): 12 s on 4 vCPUs (Intel Xeon).", "phonopy, phonon density of states from given force constants (18 atoms): 5 s on 4 vCPUs (Intel Xeon).", "phonopy, phonon dispersion from given force constants (18 atoms): 2 s on 4 vCPUs (Intel Xeon).", "Together these used 17 vCPU-hours."]}}